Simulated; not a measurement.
{"formula": "Na2SbBr5", "space_group": "C2", "property": "effective masses", "method": {"name": "r²SCAN+rVV10 without spin–orbit coupling or phonons, as the bare bands' conductivity masses, averaged over each edge's carriers at 300 K", "program": "The DFT code and BoltzTraP2 26.3.1", "known_error": "In our tests against HSE06 with spin–orbit coupling, r²SCAN's mean masses were 8% off for the electrons of 12 semiconductors and 13% off for the holes of nine, which were mostly too light."}, "notes": ["A carrier's mass is the harmonic mean over directions.", "The distance to the next band is the least at one k-point, among the states within 0.1 eV of the edge.", "Spin–orbit coupling on its heavy atoms can change the masses markedly.", "Coordinates of k are in the reciprocal axes of the conventional cell.", "The remaining notes are on the crystal's structure and ground state.", "The gap of a halide in r²SCAN+rVV10 is typically 25 to 35% too narrow, by our tests."], "structure": {"cell": {"a": 13.133, "b": 5.863, "c": 9.066, "beta": 134.36}, "sites": [["Na", "4c", 0.1904, 0, 0.7846], ["Sb", "2a", 0, 0.0008, 0], ["Br", "2a", 0, 0.4519, 0], ["Br", "4c", 0.0921, 0.9968, 0.3819], ["Br", "4c", 0.2161, 0.5007, 0.8101]], "relaxed_in": "r²SCAN+rVV10", "starting_structure": "a calculated one from the Alexandria database"}, "values": {"electron_mass_mₑ": 0.34, "electron_masses_by_direction_mₑ": {"along b": 0.12, "along c": 15, "normal to the bc plane": 45}, "electron_density_of_states_mass_mₑ": 3.2, "effective_density_of_conduction_states_at_300_K_per_cm3": 1.4e+20, "conduction_bottom_at": "near k = (0.02, 0.5, 0)", "distance_to_the_next_conduction_band_eV": 1.7, "hole_mass_mₑ": 0.97, "hole_masses_by_direction_mₑ": {"along b": 0.42, "at 7° from c": 1.9, "at 7° from the normal to the bc plane": 5.0}, "hole_density_of_states_mass_mₑ": 2.1, "effective_density_of_valence_states_at_300_K_per_cm3": 7.4e+19, "valence_top_at": "near k = (0.01, 0.49, −0.5)", "distance_to_the_next_valence_band_eV": 0.64}, "ground_state": {"method": "r²SCAN+rVV10", "program": "dft", "energy_above_hull_meV_per_atom": 50, "magnetic_order": "none"}, "run_times": {"this_property": ["r²SCAN+rVV10 single point with band energies, 5 runs (8 atoms, 45 k-points): from 9 s (bands at 72 k-points) to 52 s (bands at 320 k-points) on 16 vCPUs (Intel Xeon), summing to 1.9 min.", "r²SCAN+rVV10 single point with band energies (8 atoms, 45 k-points, bands at 2 k-points): 14 s on 4 vCPUs (Intel Xeon).", "BoltzTraP2, band interpolation and Boltzmann transport (8 atoms, 2 bands, 510 irreducible k-points): 4 s on 4 vCPUs (AMD EPYC).", "Together these used 31 vCPU-minutes."]}}